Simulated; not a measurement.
{"formula": "SrNi3Ge2", "space_group": "P6_3/mmc", "property": "phonon-limited electrical resistivity", "method": {"name": "Harmonic phonons and their coupling to the electrons by linear response in r²SCAN, without spin–orbit coupling, and then the Boltzmann equation, whose result our own script scales to the converged plasma energy", "program": "dft", "known_error": "In our tests it gave 0.35 to 1.6 times the measured resistivities of 37 compounds, and typically 0.85 times."}, "notes": ["The mesh of phonons stands for a supercell 12 Å wide. The electrons' smearing of 0.4 eV, with which the phonons were calculated, can hide a weak charge-density wave. For the sums over the Fermi surface, the phonons and their coupling were interpolated onto a much denser mesh.", "The resistivity that is given without an axis is the inverse of the conductivity's mean over directions, the mean free path is a mean too, and the plasma energy a root mean square.", "The wire is a square one along the best of three directions at right angles, whose walls scatter every electron diffusely. Wires in other directions may differ: in our two tests on cubic metals, they gave up to 7% more in NiAl, and about twice as much in ReO₃.", "In our tests on 20 superconductors, λ in r²SCAN was typically 1.5 times the value inferred from experiment."], "caution": "Some of these results are doubtful; see the notes after them.", "structure": {"cell": {"a": 4.019, "c": 14.213}, "sites": [["Sr", "2b", 0, 0, 0.25], ["Ni", "2a", 0, 0, 0], ["Ni", "4f", "1/3", "2/3", 0.0716], ["Ge", "4f", "1/3", "2/3", 0.5945]], "relaxed_in": "r²SCAN", "starting_structure": "a calculated one from the Materials Project"}, "values": {"resistivity_300K_microohm_cm": 13, "resistivity_by_axis_300K_microohm_cm": {"a": 8.6, "c": 220}, "resistivity_rise_300K_percent_per_K": 0.36, "resistivity_77K_microohm_cm": 2.3, "resistivity_of_8nm_wire_along_best_of_three_axes_300K_microohm_cm": 15, "current_weighted_mean_free_path_300K_nm": 10, "drude_lifetime_300K_fs": 16, "electronic_thermal_conductivity_by_wiedemann_franz_300K_W_per_m_K": 58, "plasma_energy_eV": 4.9, "plasma_energy_by_axis_eV": {"a": 5.9, "c": 1.2}, "root_mean_square_fermi_speed_1e6_m_per_s": 0.59, "states_of_both_spins_at_fermi_level_per_eV_per_atom": 0.43, "electron_phonon_coupling_lambda": 0.25, "transport_electron_phonon_coupling": 0.27, "phonon_energy_below_which_half_of_the_transport_coupling_lies_meV": 12, "phonon_energy_below_which_half_of_the_resistivity_at_77K_lies_meV": 11}, "ground_state": {"method": "r²SCAN", "program": "dft", "energy_above_hull_meV_per_atom": 4, "magnetic_order": "none"}, "notes_on_the_results": {"notes": ["In μΩ cm, the resistivity is 1207 times the transport coupling, λ_tr, over the square of the plasma energy in eV, times 0.97 for how fully 300 K excites the phonons, and times 0.96 for the rest: the current favours the states that scatter least, and the bands change within kT of the Fermi level. The rise with temperature and the value at 77 K are by Ziman's formula, which at 77 K lay 10 to 80% above the full Boltzmann equation in our tests.", "The mean free path isn't scaled to the converged plasma energy, and its convergence with the mesh for the Fermi surface wasn't checked. With an eighth of the points on the mesh for the Fermi surface, the resistivity comes out 2% higher, and changes by up to 2% along single directions, and the wire's differs by 1%. The full mesh's density of states is within 3% of the converged one. The phonons' own mesh wasn't refined. The phonons were calculated directly at none of the wavevectors that would double the primitive cell, so an instability there could be missed."]}, "run_times": {"this_property": ["r²SCAN single point, 2 runs (12 atoms): 5 s (72 k-points) and 32 s (576 k-points) on 4 vCPUs (Intel Xeon).", "r²SCAN relaxation (12 atoms, 243 k-points, 3 steps): 5 s on 16 vCPUs (Intel Xeon 6975P-C).", "r²SCAN DFPT electron–phonon coupling with its ground state, Boltzmann resistivity and Eliashberg equations (12 atoms, 243 k-points, 9-point q-mesh, 4,608-point fine k- and q-mesh): 41 min on 60 vCPUs (Intel Xeon).", "Together these used 41 vCPU-hours."]}}